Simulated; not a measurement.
{"formula": "La2MgNbO6", "space_group": "P2_1/c", "property": "band gap", "method": {"name": "HSE06, without phonons or spin–orbit coupling", "program": "dft", "known_error": "In our one test on a magnet of a 4d or 5d metal HSE06's gap was about 2 eV wider than the measured one, and in 44 magnetic insulators of 3d metals it missed by 0.7 eV on average."}, "notes": ["An atomic sphere holds only a third to three quarters of a 4d or 5d ion's spin.", "The remaining notes are on the crystal's structure and ground state.", "r²SCAN can choose the wrong magnetic order, or give one to a crystal that really has none."], "caution": "The crystal's structure or ground state is in some doubt; see the notes after the results.", "values": {"band_gap_eV": 1.68, "gap_type": "direct", "valence_top_at": "Γ", "conduction_bottom_at": "Γ", "least_direct_gap_eV": 1.68, "sizes_of_the_largest_moments_within_atomic_spheres_μB": {"Nb": 0.42}}, "structure": {"cell": {"a": 5.682, "b": 5.663, "c": 9.807, "beta": 125.52}, "sites": [["La", "4e", 0.2433, 0.0525, 0.7513], ["Mg", "2a", 0, 0, 0], ["Nb", "2d", 0.5, 0, 0.5], ["O", "4e", 0.1639, 0.1981, 0.4587], ["O", "4e", 0.2418, 0.7093, 0.4478], ["O", "4e", 0.3405, 0.0119, 0.2517]], "relaxed_in": "r²SCAN", "starting_structure": "a calculated one from the Materials Project"}, "ground_state": {"method": "r²SCAN", "program": "dft", "energy_above_hull_meV_per_atom": 32, "band_gap_eV": 0.64, "magnetic_order": "ferromagnetic", "kind_of_order_is_decided_in_this_method": false}, "notes_on_the_results": {"notes": ["Both edges belong to the majority spin.", "The remaining notes are on the crystal's structure and ground state.", "The magnetic order is undecided, since the lowest states are too close to rank with confidence.", "The gap depends on the order: in r²SCAN and on the same k-points, another state, with opposed spins and no net moment, has a gap that is 0.09 eV wider."]}, "run_times": {"this_property": ["HSE06 single point with band energies (20 atoms, 36 k-points, bands at 7 k-points, spin-polarised): 80 s on 16 vCPUs (AMD EPYC)."]}}